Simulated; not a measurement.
{"formula": "MgSiP2", "space_group": "I-42d", "property": "point defect", "of": {"defect": "interstitial H"}, "method": {"name": "HSE06 supercell at one k-point, with the atoms held where r²SCAN left them after a search in PBEsol, and corrected for its size", "program": "VASP 6.6.1, with our DFT code for the band gap and the permittivities, and pydefect 0.10.1 for the correction", "known_error": "Hydrogen's levels were 0.09 eV from measured ones on average in eight semiconductors."}, "notes": ["Charges from +1 to −1 were calculated, in a supercell of 48 atoms whose images lie 10.4 Å apart. There, at one mean-value k-point, away from Γ, VASP relaxed ten defect structures with PBEsol, and then, with r²SCAN, the best at each charge that the defect held. A relaxation stops, often at its first step in the second functional, once it is predicted to gain under 4 meV more in the first or 8 meV in the second, and that gain is counted. One that runs out of steps may have up to 50 meV left. The size correction (after Kumagai and Oba) uses a static permittivity of 10.0 to 10.4 by axis.", "Only its likeliest places were calculated, so a lower one may have been missed. Only the nearest neighbours are listed, so longer bonds may be left out.", "The remaining notes are on the crystal's structure and ground state.", "The gap in r²SCAN is typically 20 to 30% too narrow, by our tests."], "structure": {"cell": {"a": 5.722, "c": 10.192}, "sites": [["Mg", "4a", 0, 0, 0], ["Si", "4b", 0, 0, 0.5], ["P", "8d", 0.2927, 0.25, 0.125]], "relaxed_in": "r²SCAN", "starting_structure": "a calculated one from the Open Quantum Materials Database"}, "values": {"host_band_gap_eV": 2.0, "stable_charges": [1, -1], "transition_levels": [{"charges": "+1/-1", "above_valence_band_eV": 1.59, "below_conduction_band_eV": 0.41}]}, "ground_state": {"method": "r²SCAN", "program": "our DFT code", "energy_above_hull_meV_per_atom": 0, "magnetic_order": "none"}, "notes_on_the_results": {"notes": ["VASP then ran HSE06 on three of the defect's structures and on the perfect cell, with the atoms held. Those are the states that were stable in r²SCAN or might become so, and the hybrid hasn't tested any other charge. The valence-band top is the perfect cell's highest level, moved by r²SCAN's step from its k-point to the true top, and the gap of 2.0 eV is HSE06's by our DFT code.", "As the Fermi level rises through the gap, the defect's charge goes from +1 to −1. (+1/−1) lies 1.59 eV above the valence-band top and 0.41 eV below the conduction-band bottom. It takes more than one electron at once (negative U), and there the charge 0 lies 0.36 eV higher by a hydrogen-like estimate.", "Counting from the valence-band top, the study from r²SCAN's energies, in the same gap, has (+1/−1) at 1.55 eV.", "At a charge of +1, it has 1 P at 1.41 Å. At a charge of −1, it has 1 Si at 1.63 Å and 1 Mg at 2.18 Å."]}, "run_times": {"this_property": ["Our DFT code, r²SCAN single point (8 atoms, 75 k-points): 5 s on 4 vCPUs (AMD EPYC).", "Our DFT code, HSE06 single point with band energies (8 atoms, 75 k-points, bands at 4 k-points): 31 s on 16 vCPUs (AMD EPYC).", "Our DFT code, r²SCAN single point with band energies (8 atoms, 5×5×5 k-mesh, bands at 4 k-points): 7 s on 4 vCPUs (AMD EPYC).", "Our DFT code, r²SCAN DFPT Γ-point phonons, permittivity and Born charges with their ground state (8 atoms, 5×5×5 k-mesh, 5×5×5 k-mesh for the density and further k-points of its own for the field's response): 1.8 min on 4 vCPUs (Intel Xeon).", "pydefect, finite-size charge corrections, 12 runs: 2 to 3 s each on 4 vCPUs, summing to 26 s.", "Its runs, timed or not, include those on the perfect crystal, and the semilocal search for the defect's structures."]}}